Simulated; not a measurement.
{"formula": "CuInTiTe3", "space_group": "P2_1/m", "property": "orbital make-up of the electronic states", "method": {"name": "r²SCAN+rVV10, with Löwdin's projections of the states", "program": "our DFT code", "known_error": "In our tests on 61 crystals, our DFT code and VASP agreed within 0.05 eV on a centre and 1 point on a share nine times in ten, but another choice of orbitals often changes a share by 10 to 60% of itself, and typically moves a centre by 0.1 eV, or by 0.3 for an early metal's d and 0.7 for a metal's p."}, "notes": ["Our DFT code projects the states on free atoms' orbitals, made orthogonal by Löwdin's method, and our own script averages over energy, so counts and shares are approximate.", "A shell's centre is the mean energy of the middle 80% of its filled states, over all its element's atoms, and its marks are the means around their 10% and 90% points. Its count includes its share of the bonds, so a formally empty shell has one too.", "Energies are from the Fermi level, and states are counted down to −12 eV, or −17 for In 5s, In 5p, Ti 3d, Te 5s and Te 5p. A shell may have gaps between its marks, so its centre is a mean and needn't be a level. Weight in a distant band can pull a mark far out, and the centre too.", "Densities of states are of both spins, and are converged to about 5%, except beside narrow peaks and in dips. Those at the Fermi level are averaged over about 0.1 eV, so beside a steep edge they take in its tail.", "The rest of the states lies in shells that aren't named, such as most elements' outer s, or in no orbital, as between the atoms. Most metals' empty p shells aren't projected on, so their neighbours' counts and shares take in part of that weight.", "These states are calculated without spin–orbit coupling, which would split In 5p and Te 5p.", "The remaining notes are on the crystal's structure and ground state.", "r²SCAN+rVV10 puts Cu's and Ag's filled d levels too high, so such a compound's gap is typically 0.6 to 1.1 eV too narrow, and can close."], "structure": {"cell": {"a": 8.587, "b": 3.961, "c": 9.825, "beta": 110.27}, "sites": [["Cu", "2e", 0.0784, 0.25, 0.0951], ["In", "2e", 0.2475, 0.25, 0.7603], ["Ti", "2e", 0.7061, 0.25, 0.6751], ["Te", "2e", 0.0842, 0.25, 0.3597], ["Te", "2e", 0.5433, 0.25, 0.3675], ["Te", "2e", 0.7521, 0.25, 0.9599]], "relaxed_in": "r²SCAN+rVV10", "starting_structure": "a calculated one from the Open Quantum Materials Database"}, "values": {"filled_shells": {"Cu 3d": {"electrons_per_atom": 9.8, "centre_eV": -3.19, "lower_mark_eV": -4.3, "upper_mark_eV": -1.9}, "In 5s": {"electrons_per_atom": 1.8, "centre_eV": -4.13, "lower_mark_eV": -6.8, "upper_mark_eV": -1.1}, "In 5p": {"electrons_per_atom": 1.2, "centre_eV": null, "lower_mark_eV": null, "upper_mark_eV": -1.8}, "Ti 3d": {"electrons_per_atom": 2.8, "centre_eV": -2.46, "lower_mark_eV": -6.0, "upper_mark_eV": -0.7}, "Te 5s": {"electrons_per_atom": 1.8, "centre_eV": -11.8, "lower_mark_eV": -12.6, "upper_mark_eV": -8.6}, "Te 5p": {"electrons_per_atom": 4.5, "centre_eV": -3.38, "lower_mark_eV": -5.7, "upper_mark_eV": -1.3}}, "states_at_the_fermi_level_per_eV_per_atom": 0.11, "mean_states_per_eV_per_atom_in_ranges_from_the_fermi_level": {"−1.5 to 0 eV": 0.39, "−0.3 to 0 eV": 0.094, "0 to 0.3 eV": 0.39, "0 to 1.5 eV": 0.79}, "shares_at_the_fermi_level_percent": {"Ti 3d": 70, "Te 5p": 15, "In 5s": 5, "In 5p": 3, "Cu 3d": 2, "Te 5s": 1, "the rest": 5}, "states_at_the_fermi_level_per_eV_per_atom_of_its_element": {"Cu 3d": 0.01, "In 5s": 0.03, "In 5p": 0.02, "Ti 3d": 0.47, "Te 5s": 0.002, "Te 5p": 0.034}}, "ground_state": {"method": "r²SCAN+rVV10", "program": "our DFT code", "energy_above_hull_meV_per_atom": 67, "magnetic_order": "none"}, "notes_on_the_results": {"notes": ["Part of In 5p lies far down, among the s bands, which pull its lower mark down to −12.1 eV, and can pull its centre too, which comes out at −5.41 eV, so neither is given as a value.", "Within 1.5 eV of the Fermi level the density of states, per eV and atom and averaged over about 0.1 eV, is highest (1.19) at +0.80 eV. It stays above half of that from +0.23 to +1.08 eV. Within 1.5 eV of the Fermi level it is lowest (0.089) at −0.10 eV."]}, "run_times": {"this_property": ["Our DFT code, r²SCAN+rVV10 single point with density of states (12 atoms, 180 k-points, 952-point k-mesh for the density of states): 54 s on 16 vCPUs (AMD EPYC)."]}}